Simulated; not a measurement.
{"formula": "NiZn", "space_group": "Pm-3m", "property": "magnetocrystalline anisotropy and orbital moments", "method": {"name": "r²SCAN with spin–orbit coupling, by second variation with a local stand-in for r²SCAN's exchange–correlation kernel in the spins' response", "program": "dft", "known_error": "We haven't tested its orbital moments against measurements."}, "notes": ["Orbital moments are means over a site's atoms, within atomic spheres, in second variation, and positive where parallel to the atom's spin.", "The finest k-mesh has 1,458 points, with 28 empty bands and a smearing of 0.1 eV.", "The remaining notes are on the crystal's structure and ground state.", "A real form can lie above another if it is made at high pressure or temperature. DFT can also misrank two forms, as r²SCAN puts rutile above anatase, and hcp Co above bcc."], "caution": "The crystal's structure or ground state is in some doubt; see the notes after the results.", "values": {"anisotropy_constant_MJ_per_m3": null, "spin_magnetisation_T": 0.09, "orbital_moments_μB": {"spins along a": {"Ni": 0.015}}}, "structure": {"cell": {"a": 2.85}, "sites": [["Ni", "1a", 0, 0, 0], ["Zn", "1b", 0.5, 0.5, 0.5]], "relaxed_in": "r²SCAN", "starting_structure": "a calculated one from the Materials Project"}, "ground_state": {"method": "r²SCAN", "program": "dft", "energy_above_hull_meV_per_atom": 11, "magnetic_order": "ferromagnetic", "kind_of_order_is_decided_in_this_method": false}, "notes_on_the_results": {"notes": ["Spin–orbit coupling is added to the collinear state by second variation. In r²SCAN the spin moments within atomic spheres are Ni 0.20 μB.", "The crystal and its order are cubic, so to second order in the coupling no direction is favoured. The fourth-order constant that is left isn't calculated. In a metal it is usually some hundredths of a MJ/m³, but can be much more where an atom has a large orbital moment.", "The remaining notes are on the crystal's structure and ground state.", "The crystal lies 11 meV per atom above another structure of this formula, a measured one (COD 1538139) in space group P4/mmm.", "The magnetic order is undecided, since the lowest states are too close to rank with confidence. DFT often gives a metal weak moments that the real one lacks, so this one's may not be real."]}, "run_times": {"this_property": ["r²SCAN single point with force-theorem magnetic anisotropy (2 atoms, 1,458 k-points, spin-polarised): 9 s on 4 vCPUs (AMD EPYC)."]}}